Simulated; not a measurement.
{"formula": "Lu2Cr2C3", "space_group": "C2/m", "property": "relaxed structure and formation energy", "method": {"name": "r²SCAN", "program": "dft", "known_error": "On magnetic metals in our tests, it missed measured formation enthalpies by 0.08 eV per atom and volumes by 2% on average. Its competing phases and elements may have used any of our builds. Put on one zero, their energies agreed within 0.13 meV per atom in nine of ten, but about one magnetic run in fifty ended in another state."}, "notes": ["A learned potential took the relaxation's first steps, and DFT finished it. No distortion of lower symmetry was looked for, except any that an order of spins or orbitals brings, so the crystal may be unstable against one.", "The hull is built from a list of measured and predicted phases of these elements, in the same method. Most of those were relaxed by a learned potential and then loosely by DFT, which in a few left the potential's cell as it was.", "In our tests the cohesive energies of 22 transition metals missed by 0.4 eV per atom on average, and a compound carries its elements' errors in proportion.", "The states at the Fermi level are averaged over about 0.1 eV.", "A label such as C1 counts that element's sites, in the structure's order.", "The formation energy is relative to hcp Lu (ferromagnetic in r²SCAN, unlike the real metal; the moments lower that metal by about 25 meV per Lu atom), antiferromagnetic bcc Cr and graphite.", "Our list of phases has no other structure of this formula, so none was compared.", "r²SCAN puts the magnetic metals Cr, Fe and Co too low in energy beside many of their compounds, so one that has been made can seem unstable, most of all where that element is among its competing phases. In our tests, the formation energies of CoSb, Co₂P, Zr₂Co, HfCo₂, FeGe, FeSi and Cr₃Si lay about 0.1 to 0.2 eV per atom above measured ones, but those of Pt's alloys with Cr or Fe (CrPt₃, FePt, FePt₃ and Fe₃Pt) lay about as far below.", "r²SCAN can give a metal moments that are too large, or that the real one lacks, and can choose the wrong order."], "structure": {"cell": {"a": 10.391, "b": 3.307, "c": 5.404, "beta": 106.65}, "sites": [["Lu", "4i", 0.3912, 0, 0.6838], ["Cr", "4i", 0.1543, 0, 0.8827], ["C", "2a", 0, 0, 0], ["C", "4i", 0.2815, 0, 0.2364]], "relaxed_in": "r²SCAN", "before_relaxation": {"source": "a calculated one from the Materials Project", "space_group": "C2/m", "cell": {"a": 10.387, "b": 3.3, "c": 5.392, "beta": 106.33}, "sites": [["Lu", "4i", 0.3919, 0, 0.685], ["Cr", "4i", 0.1546, 0, 0.8817], ["C", "2a", 0, 0, 0], ["C", "4i", 0.282, 0, 0.2363]]}}, "values": {"formation_energy_eV_per_atom": -0.372, "energy_above_hull_meV_per_atom": 0, "cohesive_energy_eV_per_atom": 5.87, "band_gap_eV": 0.0, "states_at_fermi_level_per_eV_per_atom": 0.35, "unenhanced_sommerfeld_coefficient_mJ_per_K2_per_mol_of_atoms": 0.83, "density_g_per_cm3": 9.15, "volume_Å3_per_atom": 12.71, "magnetic_order": "antiferromagnetic", "kind_of_order_is_decided_in_this_method": true, "net_moment_μB_per_formula_unit": 0.0, "dimensions_of_bonding": 3, "is_polar": false, "nearest_neighbours_Å": {"Cr–C": 1.89, "Lu–C": 2.36}, "neighbours": {"Lu": "5 C (1 at 2.36, 2 at 2.41 and 2 at 2.57 Å), 7 Cr at 2.96 to 3.39 Å and 6 Lu at 3.31 to 3.52 Å [1 more C at 3.30 Å]", "Cr": "4 C (1 at 1.89, 2 at 1.96 and 1 at 1.99 Å), 2 Cr at 2.62 Å and 5 Lu (1 at 2.96, 2 at 3.01 and 2 at 3.11 Å)", "C1": "2 Cr at 1.89 Å (180° apart) and 4 Lu at 2.41 Å", "C2": "3 Cr (2 at 1.96 and 1 at 1.99 Å) and 3 Lu (1 at 2.36 and 2 at 2.57 Å)"}, "lowest_mixture_of_other_formulas": [{"formula": "LuCr2C2", "space_group": "P-3m1", "share_of_atoms": 0.625, "formation_energy_eV_per_atom": -0.284, "structure_is_from": "our own calculations"}, {"formula": "Lu3CrC3", "space_group": "Cmcm", "share_of_atoms": 0.25, "formation_energy_eV_per_atom": -0.485, "structure_is_by_analogy": true}, {"formula": "Lu3C4", "space_group": "P4/mnc", "share_of_atoms": 0.125, "formation_energy_eV_per_atom": -0.508, "structure_is_from": "the Materials Project"}], "energy_above_that_mixture_meV_per_atom": -9}, "notes_on_the_results": {"notes": ["Through its 5 C, Lu shares edges with 5 Lu and 3 Cr, and corners with 2 Lu (Lu–C–Lu 180°) and 7 Cr. Through its 4 C, Cr shares edges with 3 Lu and 2 Cr, and corners with 7 Lu and 3 Cr (Cr–C–Cr 115 to 180°).", "The relaxed crystal is itself among the listed phases, one from the Materials Project, and the Materials Project or the COD lists a sample in its space group."]}, "run_times": {"relaxation_and_ground_state": ["r²SCAN single point, 3 runs (7 atoms): from 22 s (120 k-points, spin-polarised) to 22 s (972 k-points) on 4 vCPUs (AMD EPYC), summing to 66 s.", "r²SCAN single point, 24 runs (spin-polarised): from 7 s (7 atoms, 432 k-points, light settings) to 27 s (28 atoms, 144 k-points, light settings) on 16 vCPUs (AMD EPYC), summing to 6.0 min.", "r²SCAN relaxation, 6 runs: from 8 s (7 atoms, 432 k-points, 6 steps) to 25 s (14 atoms, 225 k-points, spin-polarised, 7 steps) on 16 vCPUs (AMD EPYC), summing to 1.9 min.", "r²SCAN single point (7 atoms, 540 k-points, spin-polarised, light settings): 33 s on 16 vCPUs (AMD EPYC).", "r²SCAN single point with band energies (14 atoms, 486 k-points, bands at 326 k-points, spin-polarised): 39 s on 16 vCPUs (AMD EPYC).", "Together these used 2.5 vCPU-hours."]}}